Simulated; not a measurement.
{"formula": "ThOTe", "space_group": "P4/nmm", "property": "the band gap in LAK, TASK, mTASK or HLE17, semilocal stand-ins for a hybrid", "method": {"name": "a meta-GGA made for gaps, starting from the crystal as relaxed in r²SCAN", "program": "VASP 6.6.1", "settings": {"functional": "LAK"}, "run_in": "LAK", "in_general": "Each meta-GGA is self-consistent on the ground state's structure and magnetic order, without spin–orbit coupling. Against measured gaps, our mean signed errors for s–p semiconductors and for insulators over 4.5 eV were: TASK +0.1 and −0.5 eV, mTASK +0.4 and +0.5, LAK −0.2 and −2.4, HLE17 −0.3 and −1.7, and r²SCAN −0.6 and −2.5. All were low for oxides with empty d shells, and TASK averaged −0.7 in oxides and fluorides. VASP gives the levels, and our own scripts find the band edges. Any check in GPAW calls Libxc through a wrapper of our own for LAK and HLE17, and makes some of its PAW files afresh."}, "structure": {"origin_choice": 2, "cell": {"a": 4.041, "c": 8.969}, "sites": [["Th", "2c", 0.25, 0.25, 0.1466], ["O", "2a", 0.75, 0.25, 0], ["Te", "2c", 0.25, 0.25, 0.6724]], "relaxed_in": "r²SCAN", "starting_structure": "a measured one from the Crystallography Open Database"}, "values": {"band_gap_in_LAK_in_eV": 1.26, "excess_of_the_least_direct_gap_over_the_band_gap_in_LAK_in_eV": 0}, "notes_on_the_results": {"notes": ["Band gap in LAK, by VASP, on the structure that r²SCAN gave: 1.26 eV, direct, at Γ.", "Band gap in r²SCAN itself, by our DFT code in the ground state: 1.10 eV, direct, at Γ."]}, "run_times": {"this_calculation": ["VASP, LAK ground state and band-edge search (6 atoms, 64 k-points): 1.7 min on 16 vCPUs (Intel Xeon)."]}}